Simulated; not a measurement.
{"formula": "LaGa6", "space_group": "P4/nbm", "property": "plasma frequency and Fermi velocity", "method": {"name": "r²SCAN", "program": "The DFT code and BoltzTraP2 26.3.1", "known_error": "In our tests on 28 metals, its plasma frequencies missed the measured ones by 13% in the median and were mostly too high, most of all in the magnets Fe and FeSn, at 1.7 and 2.6 times the measured."}, "notes": ["BoltzTraP2 interpolated the bands from 189 irreducible k-points. The sums over the Fermi surface are at 300 K, without spin–orbit coupling. The plasma frequency is Drude's, unscreened. All electrons are taken to have one mean free path λ, which isn't calculated. Correlations that make electrons heavier are left out.", "The remaining notes are on the crystal's structure and ground state.", "A real form can lie above another if it is made at high pressure or temperature. DFT can also misrank two forms, as r²SCAN puts rutile above anatase, and hcp Co above bcc."], "values": {"plasma_frequency_eV": 3.99, "rms_fermi_velocity_1e5_m_per_s": 8.89, "resistivity_times_mean_free_path_1e-16_ohm_m2": 29.6, "lowest_plasma_frequency_eV": 2.81, "highest_plasma_frequency_eV": 4.46, "resistivity_times_mean_free_path_along_best_axis_1e-16_ohm_m2": 24.6, "resistivity_times_mean_free_path_along_worst_axis_1e-16_ohm_m2": 50.0}, "structure": {"origin_choice": 2, "cell": {"a": 6.084, "c": 7.687}, "sites": [["La", "2c", 0.75, 0.25, 0], ["Ga", "4g", 0.25, 0.25, 0.161], ["Ga", "8m", 0.0186, 0.9814, 0.3422]], "relaxed_in": "r²SCAN", "starting_structure": "a calculated one from the Materials Project"}, "ground_state": {"method": "r²SCAN", "program": "dft", "energy_above_hull_meV_per_atom": 15, "magnetic_order": "none"}, "notes_on_the_results": {"notes": ["The plasma frequency is 4.46 eV in the ab plane and 2.81 along c, with a root mean square of 3.99.", "The resistivity times λ is 24.6 × 10⁻¹⁶ Ω m² in the ab plane and 50.0 along c, with a harmonic mean of 29.6.", "The remaining notes are on the crystal's structure and ground state.", "The crystal lies 15 meV per atom above another structure of this formula, one from our own calculations in space group C2/m."]}, "run_times": {"this_property": ["r²SCAN single point with band energies, 5 runs (14 atoms, 150 k-points): from 8 s (bands at 39 k-points) to 21 s (bands at 320 k-points) on 16 vCPUs, summing to 76 s.", "BoltzTraP2, band interpolation and Boltzmann transport, 3 runs (14 atoms, 8 bands): from 6 s (39 irreducible k-points) to 9 s (189 irreducible k-points) on 4 vCPUs (AMD EPYC), summing to 24 s.", "Together these used 22 vCPU-minutes."]}}